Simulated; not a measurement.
{"formula": "WB3", "space_group": "P6_3/mmc", "property": "Bader charges", "method": {"name": "r²SCAN, with Bader's analysis of the density", "program": "our DFT code", "known_error": "In our tests on over 100 crystals, our DFT code's and VASP's mean charges of an element differed by 0.01 e in the median, and by about 0.3 e at most, in perchlorates, where our DFT code's match a calculation with all the electrons."}, "notes": ["A Bader charge is not an oxidation state: in a salt it's usually smaller, and in an alloy it also counts how the atoms share the space.", "Our own script averages the atoms' charges, and gives any maximum of the density on a bond between two like atoms of a non-metal or metalloid to those atoms.", "Electrons between the atoms, as in an electride, count as an atom's unless the density has a maximum there.", "The values leave out spin–orbit coupling."], "values": {"mean_charges_e": {"W": 1.35, "B": -0.45}, "mean_basin_volumes_Å3": {"W": 11.9, "B": 8.2}}, "structure": {"cell": {"a": 5.182, "c": 6.299}, "sites": [["W", "2b", 0, 0, 0.25], ["W", "2c", "1/3", "2/3", 0.25], ["B", "12i", 0.3347, 0, 0]], "relaxed_in": "r²SCAN", "starting_structure": "a calculated one from the Open Quantum Materials Database"}, "ground_state": {"method": "r²SCAN", "program": "our DFT code", "energy_above_hull_meV_per_atom": 11, "magnetic_order": "none"}, "notes_on_the_results": {"notes": ["The remaining notes are on the crystal's structure and ground state.", "The crystal lies 11 meV per atom above another structure of this formula, one built by analogy with a form of MoB₃, in space group R-3m."]}, "run_times": {"this_property": ["Our DFT code, r²SCAN single point with Bader charges (16 atoms, 800 k-points): 59 s on 4 vCPUs (AMD EPYC)."]}}